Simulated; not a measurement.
{"step": "SiH3F* → SiH2F* + H*", "face": "CoSi₂(111)", "about": "Part of a network of reactions for the thermal atomic layer deposition of CoSi2 on itself. The slab was cut from the crystal at rev-vdW-DF2's lattice (a = 5.349 Å), and is 10.7 Å thick, with its lowest 50% of atoms held and Si outermost. In rev-vdW-DF2 it had the lowest surface energy of 18 endings of 9 low-index faces that aren't polar, each in its smallest cell, at chemical potentials midway between those of the film's equilibria with its two neighbouring solids. In rev-vdW-DF2's tests of this slab with Cl, CO and an adatom, a finer k-mesh than the energies' moved an energy of adsorption by up to 0.02 eV (1.6%), a wider cell (where the site was the same) by 0.01 eV (1.2%), and more held layers by 0.09 eV (7.5%), where the percentages are of those energies' mean size.", "method": "Plane-wave PAW DFT in our DFT code. rev-vdW-DF2 made the structures and vibrations, from starts that learned potentials proposed, and r²SCAN+rVV10, optB88-vdW and RPBE are single points on those structures. optB88-vdW is close kin to rev-vdW-DF2, so their agreement shows little, and RPBE has no dispersion, so it binds large fragments too weakly. A star marks what is adsorbed. Each fragment is alone in its cell on a clean face, where a film that grows is crowded and rough. Energies are electronic, with no zero-point energy unless they say so. The slab is Co36Si72, with its lowest 54 atoms held, in a cell of 1.12 nm² by 30 Å, with a dipole correction. Its k-mesh is 2×2 shifted for structures and 3×3 shifted for energies, which are extrapolated from a Gaussian smearing of 0.2 eV. Each energy had a search for lower electronic states. rev-vdW-DF2's also tested for a magnet, and the other methods have spin only where it found one. Wavenumbers are with the slab held still, so by the reduced mass the stretch of a bond to one of its atoms is too low, by up to about half where that atom is much the lighter. Reactants and products are each at their lowest found, and apart, from runs that aren't among those timed here. For a metal complex that any cycle doses, a whole silane, H2, O2, O3 and N2O, that is only among the forms in which it lands from the gas. Free molecules and solids were relaxed in rev-vdW-DF2 too, in cells and meshes of their own, and each method has one cutoff for them and the slab. Atoms count as bonded within 1.22 times the sum of their covalent radii plus 0.1 Å, and hollows of different stacking aren't told apart.", "search": "The learned potential PET-MAD began 18 scans and 40 guesses with the bonds half made, and refined the lowest, which it also tried at 24 other places. Another learned potential climbed from 32 copies of the lowest tops. DFT tried 3 of the lowest paths, and a lower one may exist. Moves between sites and conformers are taken to be faster than the step. One calculator jumped between all these structures, which is the likely cause of any warning on its trajectory's energy.", "known_errors": ["Against 15 barriers of small molecules on Ru, Rh, Ir and NiAl, derived from measurements (three are those of functionals that match molecular beams, one of them RPBE), the mean absolute error was 0.41 eV (46% of the mean size) in rev-vdW-DF2, 0.50 (55%) in r²SCAN+rVV10, 0.35 (39%) in optB88-vdW and 0.16 (18%) in RPBE. On average rev-vdW-DF2 put the 7 from the gas 0.56 eV (77%) too low, the 5 splittings on the surface 0.29 eV (31%) too low and the 3 recombinations 0.28 eV (22%) too high. In rev-vdW-DF2, 29 differences between them of over 0.2 eV (0.87 on average) were 58% off, and 86% had the right sign. So rev-vdW-DF2 missed our pass mark (0.2 eV and 25%, with differences under 50% off and 85% right in sign). RPBE met it. Trends between faces are barely tested. No measured case had a halogen, a precursor or a large ligand, or was on Mo or a silicide.", "A random 162 steps were searched again on PET-MAD alone, about three times as hard and from another seed. In rev-vdW-DF2 its top was over 0.1 eV lower (about 14% of a typical barrier) in 24, and that much higher in 11. Only 10 of the lower ones were converged saddles that lead to the products, and those were at most 0.5 eV lower.", "As a test of the program alone, VASP made r²SCAN+rVV10 single points on the same structures for 1099 steps of smaller fragments without spin. Its barriers differed from our DFT code's by a mean 0.004 eV (0.6% of their mean size), and by at most 0.03."], "outcome": "The top is a saddle that was converged on DFT's forces, with a negative curvature along its mode. DFT relaxations from its two sides gave the structures before and after it. Those could stop at 0.05 eV/Å, so either may be a shelf and no true minimum.", "top_above_the_reactants_eV": {"rev-vdW-DF2": 0.45, "r²SCAN+rVV10": 0.29, "optB88-vdW": 0.55, "RPBE": 0.57, "range": "0.28 eV, 60% of their mean size (0.26 eV without RPBE)"}, "top_above_the_free_molecule_eV": {"rev-vdW-DF2": 0.19, "r²SCAN+rVV10": 0.03, "optB88-vdW": 0.25, "RPBE": 0.66, "range": "0.63 eV, 223% of their mean size (0.22 eV without RPBE)", "signs": "too near zero to tell"}, "reaction_energy_eV": {"rev-vdW-DF2": -0.99, "r²SCAN+rVV10": -1.28, "optB88-vdW": -0.84, "RPBE": -0.81, "range": "0.47 eV, 48% of their mean size (0.44 eV without RPBE)", "signs": "agree"}, "rates": {"about": "By transition-state theory, at kT/h over the highest in free energy of the top and the two sides, with no tunnelling, diffusion or count of equivalent paths. Where two fragments meet, a constant is per site, and is to be multiplied by both coverages. The adsorbate's atoms vibrate harmonically on a rigid slab, with imaginary modes and those under 50 cm⁻¹ raised to that, which understates the entropy of what is loosely bound.", "°C": [200, 300, 400], "forward": {"rev-vdW-DF2_zero_point_change_to_the_top_eV": -0.05, "rev-vdW-DF2_prefactor_over_the_top_at_300_°C_per_s": "2.6e+11", "log10_rate_constant_per_s": {"rev-vdW-DF2": [7.2, 8.0, 8.5], "r²SCAN+rVV10": [8.9, 9.3, 9.7], "optB88-vdW": [6.1, 7.0, 7.7], "RPBE": [5.9, 6.9, 7.5], "range": [3.0, 2.4, 2.2], "range_without_RPBE": [2.8, 2.3, 2.0]}}, "backward": {"rev-vdW-DF2_zero_point_change_to_the_top_eV": -0.02, "rev-vdW-DF2_prefactor_over_the_top_at_300_°C_per_s": "9.3e+12", "log10_rate_constant_per_s": {"rev-vdW-DF2": [-2.2, 0.5, 2.4], "r²SCAN+rVV10": [-3.6, -0.7, 1.4], "optB88-vdW": [-1.7, 0.9, 2.7], "RPBE": [-1.5, 1.0, 2.8], "range": [2.1, 1.7, 1.4], "range_without_RPBE": [1.9, 1.6, 1.3]}}, "from_the_gas": {"about": "Of an ideal gas that is trapped at every collision, and then either leaves or takes this step, on 15 sites a nm².", "collisions_per_site_and_s_at_10_Pa": [11000.0, 10000.0, 9600.0], "log10_chance_per_collision": {"rev-vdW-DF2": [-5.2, -4.8, -4.4], "r²SCAN+rVV10": [-3.5, -3.4, -3.2], "optB88-vdW": [-5.8, -5.3, -4.9], "RPBE": [-10.2, -8.9, -8.0], "range": [6.7, 5.5, 4.8], "range_without_RPBE": [2.3, 1.9, 1.7]}}}, "in_rev-vdW-DF2": {"apart": {"SiH3F*": "no bond to the slab", "SiH2F*": "Si to 1 Co and 1 Si", "H*": "H to 1 Co and 1 Si"}, "along_the_path": {"before": {"eV_against_the_top_on_the_structures_mesh": -0.46, "parting_Si2–H5_Å": 1.49, "bonded": "no bond to the slab"}, "top": {"eV_against_the_top_on_the_structures_mesh": 0.0, "parting_Si2–H5_Å": 1.7, "bonded": "Si to 1 Si; H to 1 Si"}, "after": {"eV_against_the_top_on_the_structures_mesh": -0.99, "parting_Si2–H5_Å": 2.81, "bonded": "Si to 1 Si; H to 1 Co and 1 Si"}}, "at_the_top": {"bonds_to_the_slab_Å": {"Si2–Si(s)": [2.57], "H5–Si(s)": [1.67]}, "own_bonds_Å": {"F1–Si2": 1.62, "Si2–H3": 1.49, "Si2–H4": 1.48, "Si2–H5": 1.7}, "bader_charge_e": -0.22, "bader_charges_e": {"F1": -0.85, "Si2": 2.62, "H3": -0.63, "H4": -0.64, "H5": -0.72}, "work_function_eV": {"clean": 5.15, "with_it": 5.13}, "largest_move_of_a_slab_atom_Å": 0.09, "wavenumbers_cm-1": "238i 31 46 130 195 360 522 712 746 810 840 892 1401 2154 2197", "structure_Å": "F1 0.00 0.00 3.55; Si2 -0.97 0.57 2.38; H3 -2.10 -0.39 2.31; H4 -1.29 1.98 2.68; H5 0.37 0.78 1.36; Si(s) -0.30 0.27 -0.08"}}, "notes": ["SiH3F* is taken as it lands from the gas, with no full bond from its Si to the slab. A form with one may be much lower, and may be the one in which it lands on another face."], "run_times": ["a search for a fragment's poses with the learned potential PET-MAD (113 atoms): 297 s on 16 vCPUs (AMD EPYC).", "a search for a step's saddles with the learned potential PET-MAD (113 atoms): 2,514 s on 16 vCPUs (Intel Xeon).", "rev-vdW-DF2 search for a saddle and its ends in our DFT code, with the learned potential PET-MAD choosing the steps, 2 runs (113 atoms): 365 to 1,658 s each on 16 vCPUs (AMD EPYC).", "rev-vdW-DF2 relaxation of a slab in our DFT code (108 atoms): 32 s on 16 vCPUs (AMD EPYC).", "rev-vdW-DF2 single point on a slab in our DFT code, with a search for lower electronic states, 3 runs (108 to 113 atoms): 27 to 418 s each on 16 vCPUs (AMD EPYC).", "r²SCAN+rVV10 single point on a slab in our DFT code, with a search for lower electronic states, 2 runs (108 to 113 atoms): 159 to 228 s each on 16 vCPUs (AMD EPYC).", "optB88-vdW single point on a slab in our DFT code, with a search for lower electronic states, 2 runs (108 to 113 atoms): 43 to 65 s each on 16 vCPUs (AMD EPYC, Intel Xeon).", "RPBE single point on a slab in our DFT code, with a search for lower electronic states, 2 runs (108 to 113 atoms): 38 to 41 s each on 16 vCPUs (AMD EPYC).", "searches for saddles and their ends with a learned potential, and not DFT (113 atoms): 14 s on one shared H100.", "rev-vdW-DF2 force constants of an adsorbate by finite differences in our DFT code (113 atoms): 484 s on 16 vCPUs (AMD EPYC)."]}